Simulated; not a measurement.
{"subject": "Segregation of Cl to the coincidence interface of Mo(110) with Ta-terminated WC-type TaN(0001)", "series": ["Guests at the coincidence interface of Mo(110) with Ta-terminated WC-type TaN(0001), in which the guest changes", "Cl at the interfaces of Mo (bcc), in which the other material or the faces that meet changes"], "method": "Plane-wave PAW r²SCAN, at a cutoff of 510 eV, with no spin–orbit coupling, zero-point energy or entropy. The periodic cell has 188 sites and one guest for every 1.05 nm² of the interface, 7.7 Å from its images. Its size is fixed, and its second interface, whose atoms are held, is 13.5 Å away across the Mo. The learned potential PET-MAD proposed forms at the interface from 108 starts. r²SCAN relaxed 11 of those forms, mostly the likeliest to be lowest. The perfect crystal, in a cell of 128 sites, was searched likewise. The starts had the guest both on sites and in holes, and an atom that it replaces goes to the perfect crystal. A guest beside a vacancy wasn't tried, and a large one may lie lower there. Nor was it tried on the sites of the TaN or inside that, where it may lie lower. Relaxations ran to 0.015 eV/Å, looser than the program's default, on 3 k-points with a Gaussian smearing of 0.25 eV. Each energy is a single point on 23 k-points, at a smearing of 0.15 eV, with a search for lower electronic states, extrapolated to no smearing. In those the program solves a few k-points and interpolates to the rest, which isn't its default, and the search's trials take a coarser mesh. The other cells' meshes are about as dense. The other methods are such single points on r²SCAN's lowest structures, scaled to their own volume of Mo: PBEsol (480 eV, lengths × 0.9932) and RPBE (480 eV, lengths × 1.008). Neighbours are an element's atoms up to 1.25 times as far as its nearest. A segregation energy is a form's energy less that of the guest's lowest form in the perfect crystal, so a negative one means that the interface binds it. Whether the guest would dissolve or precipitate isn't tested.", "known_errors": "In our tests on 6 cases at interfaces, twice the area moved the lowest segregation energy by 0.04 eV on average (8% of the mean size, and at most 0.11 eV), and the change in the work of separation by 0.07 eV on average (8% of the mean size, and at most 0.18 eV). Harder searches on other potentials found a form over 0.05 eV lower, in the bulk or at the interface, in none of 20 random cases, and on the faces in 4 of 20. None of those tests had a compound wire or SiO2. ", "lab_check": "Too few measurements could be compared to pass or fail our segregation energies at interfaces. Against the only one, a loosely measured enthalpy at Al's interface with Al₂O₃, r²SCAN bound the guest too weakly, by 57% of the measured size.", "clean_interface": {"method": "r²SCAN", "surface_cells_of_wire_and_partner": [15, 14], "angle_between_their_shortest_lattice_vectors_deg": 0.4, "wire_strain_percent": 0, "partner_principal_strains_percent": [1.4, -0.7], "wire_thickness_A": 13.5, "partner_thickness_A": 11.0, "wire_atoms_in_a_full_layer": 15, "wire_atoms_added_at_the_interface": 0, "wires_outer_layers": [{"atoms": 15, "spacing_from_the_partners_first_layer_A": 2.37}], "pairs_across_the_interface": {"Mo-N": {"shortest_A": 3.87}, "Mo-Ta": {"shortest_A": 2.72, "within_3.89_A": {"pairs_per_nm2": 53.2, "mean_A": 3.09}}}, "work_of_separation_J_m2": 5.8, "work_of_parting_one_layer_within_the_wire_J_m2": 6.04, "found_by": "learned potentials' searches over translations and the number of the wire's atoms, with the lowest forms relaxed in r²SCAN. The orientation and termination were chosen, and the interface was kept sharp."}, "in_the_perfect_crystal": [{"form": "in place of Mo", "r²SCAN": {"site_without_the_guest": {"neighbours": "14 Mo at a mean 2.91 Å", "Voronoi_volume_A3": 15.6}, "guest_off_that_site_A": 0.47, "guest_to_neighbours_A": {"Mo": [2.49, 2.49, 2.49, 2.49, 2.77, 3.04, 3.05, 3.05, 3.05]}, "guest_Voronoi_volume_A3": 15.7, "largest_move_of_the_host_A": 0.09, "guest_Bader_charge_e": -0.8}}], "at_the_interface": [{"form": "in place of Mo, 0.6 Å from the plane", "such_places_per_nm2": 0.95, "r²SCAN": {"site_without_the_guest": {"neighbours": "10 Mo at a mean 2.89 Å and 3 Ta at a mean 2.99 Å", "Voronoi_volume_A3": 16.3}, "guest_off_that_site_A": 0.8, "guest_to_neighbours_A": {"Ta": [2.5, 2.57, 2.57], "Mo": [2.54, 2.54, 2.74, 3.0, 3.13], "N": [3.32]}, "guest_Voronoi_volume_A3": 16.5, "largest_move_of_the_host_A": 0.12, "guest_Bader_charge_e": -0.89, "segregation_energy_eV": -0.66}}, {"form": "in place of Mo, 1.2 Å from the plane", "such_places_per_nm2": 0.95, "r²SCAN": {"site_without_the_guest": {"neighbours": "10 Mo at a mean 2.90 Å and 3 Ta at a mean 2.98 Å", "Voronoi_volume_A3": 16.3}, "guest_off_that_site_A": 0.48, "guest_to_neighbours_A": {"Mo": [2.47, 2.47, 2.55, 2.59, 2.76, 2.85], "Ta": [2.77, 3.45]}, "guest_Voronoi_volume_A3": 16.1, "largest_move_of_the_host_A": 0.13, "guest_Bader_charge_e": -0.84, "segregation_energy_eV": -0.56}}, {"form": "in place of Mo, 1.2 Å from the plane", "such_places_per_nm2": 0.95, "r²SCAN": {"site_without_the_guest": {"neighbours": "10 Mo at a mean 2.89 Å and 3 Ta at a mean 2.96 Å", "Voronoi_volume_A3": 16.2}, "guest_off_that_site_A": 0.68, "guest_to_neighbours_A": {"Mo": [2.45, 2.47, 2.5, 2.7, 3.06], "Ta": [2.5]}, "guest_Voronoi_volume_A3": 16.4, "largest_move_of_the_host_A": 0.16, "guest_Bader_charge_e": -0.84, "segregation_energy_eV": -0.53}}, {"form": "in place of Mo, 1.2 Å from the plane (the roomiest site)", "such_places_per_nm2": 0.95, "r²SCAN": {"site_without_the_guest": {"neighbours": "10 Mo at a mean 2.92 Å and 4 Ta at a mean 3.14 Å", "Voronoi_volume_A3": 16.6}, "guest_off_that_site_A": 0.47, "guest_to_neighbours_A": {"Ta": [2.44, 2.62], "Mo": [2.45, 2.71, 2.87, 3.04, 3.06]}, "guest_Voronoi_volume_A3": 16.8, "largest_move_of_the_host_A": 0.11, "guest_Bader_charge_e": -0.85, "segregation_energy_eV": -0.49}}, {"form": "in place of Mo, 0.9 Å from the plane", "such_places_per_nm2": 0.95, "r²SCAN": {"site_without_the_guest": {"neighbours": "10 Mo at a mean 2.91 Å and 3 Ta at a mean 2.99 Å", "Voronoi_volume_A3": 16.5}, "guest_off_that_site_A": 0.62, "guest_to_neighbours_A": {"Ta": [2.43, 2.81], "Mo": [2.45, 2.52, 2.73, 2.8]}, "guest_Voronoi_volume_A3": 16.7, "largest_move_of_the_host_A": 0.09, "guest_Bader_charge_e": -0.85, "segregation_energy_eV": -0.48}}, {"form": "in place of Mo, 1.2 Å from the plane", "such_places_per_nm2": 0.95, "r²SCAN": {"site_without_the_guest": {"neighbours": "10 Mo at a mean 2.91 Å and 3 Ta at a mean 3.00 Å", "Voronoi_volume_A3": 16.5}, "guest_off_that_site_A": 0.47, "guest_to_neighbours_A": {"Mo": [2.43, 2.61, 2.98], "Ta": [2.46, 2.57]}, "guest_Voronoi_volume_A3": 16.8, "largest_move_of_the_host_A": 0.11, "guest_Bader_charge_e": -0.85, "segregation_energy_eV": -0.48}}, {"form": "in place of Mo, 3.4 Å from the plane (the tightest site)", "such_places_per_nm2": 0.95, "r²SCAN": {"site_without_the_guest": {"neighbours": "14 Mo at a mean 2.91 Å", "Voronoi_volume_A3": 15.6}, "guest_off_that_site_A": 0.48, "guest_to_neighbours_A": {"Mo": [2.48, 2.5, 2.5, 2.51, 2.76, 2.96, 3.04, 3.04]}, "guest_Voronoi_volume_A3": 15.7, "largest_move_of_the_host_A": 0.08, "guest_Bader_charge_e": -0.8, "segregation_energy_eV": 0.16}}], "lowest_form": {"segregation_energy_eV": {"r²SCAN": -0.66, "PBEsol": -0.4, "RPBE": -0.43}, "agreement": "The methods agree on the sign. In r²SCAN, PBEsol and RPBE the interface binds the guest. They span 0.26 eV, or 39% of the largest."}, "cohesion": {"method": "The cell is parted between its two materials by 13 Å of vacuum, with a dipole correction, and relaxed. The change in the work of separation is the guest's energy on the faces less that in its lowest form at the interface (Rice and Wang's measure), so a positive one strengthens it and a negative one embrittles it. This is ideal brittle parting, with no plasticity, and it matters only as far as the guest gathers there. r²SCAN relaxed 4 of the potential's forms on the faces. The two materials stay joined at the cell's second interface.", "lab_check": "This sort missed its lab check, of the sign of a guest's effect on adhesion. With the guest in the lowest form that counted on either face, r²SCAN (in some cases r²SCAN+rVV10) had the right sign in 12 of 13 cases where it lowers a measured adhesion, and in 6 of 11 where it raises one (3 of 11 before we found values on oxides' faces unsound, and stopped counting them). With the guest kept on the wire's face those were 9 of 13 and 9 of 11. Most of the measurements are loose, and a bare face can be far more reactive than a real one.", "doubts": ["Some of these results are doubtful; see the notes after them."], "with_the_guest_on_the_face_of_the_wire": {"form": "added, 1.9 Å beyond the outermost plane of the face of Mo", "r²SCAN": {"guest_to_neighbours_A": {"Mo": [2.51, 2.57, 2.57]}, "largest_move_of_the_host_A": 0.09, "guest_Bader_charge_e": -0.65, "change_in_work_function_eV": -0.04, "segregation_energy_eV": -6.31}, "change_in_work_of_separation_eV_per_guest": {"r²SCAN": -5.64, "PBEsol": -5.33, "RPBE": -5.51}, "at_this_coverage": {"r²SCAN": {"J_m2": -0.86, "percent_of_the_clean_work": -14.8}}, "agreement": "The methods agree on the sign. In r²SCAN, PBEsol and RPBE it lowers the work of this parting, which isn't the easiest. They span 0.31 eV, or 5% of the largest."}, "with_the_guest_on_the_face_of_the_other_material": {"form": "added, 1.8 Å beyond the outermost plane of the face of TaN", "r²SCAN": {"guest_to_neighbours_A": {"Ta": [2.53, 2.53, 2.53], "N": [3.24]}, "largest_move_of_the_host_A": 0.07, "guest_Bader_charge_e": -0.7, "change_in_work_function_eV": -0.19, "segregation_energy_eV": -7.09}, "change_in_work_of_separation_eV_per_guest": {"r²SCAN": -6.43, "PBEsol": -6.02, "RPBE": -6.18}, "at_this_coverage": {"r²SCAN": {"J_m2": -0.98, "percent_of_the_clean_work": -16.9}}, "agreement": "The methods agree on the sign. In r²SCAN, PBEsol and RPBE it lowers the work of separation of the interface. They span 0.41 eV, or 6% of the largest."}, "notes_on_the_results": {"doubts": ["In r²SCAN, on the faces, the cell without the guest is magnetic, which may be an artefact."]}}, "structure": {"about": "The lowest form at the interface, relaxed in r²SCAN, in Å, from the guest outwards. The interface is normal to z.", "cell": [[0.0, 7.718, 0.0], [-13.643, 0.0, 0.0], [-0.869, -1.413, 24.556]], "atoms": "Cl 0.00 0.00 0.00; Ta -0.28 -1.59 1.91; Mo 1.24 -2.13 -0.60; Mo -2.42 0.47 -0.61; Ta 1.70 0.62 1.82; Ta -1.27 1.26 1.84; Mo -1.50 -2.22 -0.59; Mo -0.59 -0.81 -2.83; Mo -0.60 3.01 -0.62; Mo 3.11 0.57 -0.60; N 0.05 0.08 3.31; Mo 1.24 1.80 -2.82; Mo 2.14 -0.74 -2.83; Mo -1.47 1.78 -2.80; Ta -3.18 -1.00 1.82; Mo 2.13 3.10 -0.56; Ta 2.67 -2.22 1.83; Ta 0.70 3.42 1.84; N -1.88 -2.13 3.32; Mo -3.31 -0.78 -2.77; Mo 0.34 -3.36 -2.81; N 1.03 -2.69 3.32; N -2.85 0.63 3.30; N 2.01 2.23 3.29; N -0.92 2.84 3.31; Mo 3.95 -1.97 -0.60; N 2.98 -0.53 3.27; Mo -3.28 3.02 -0.54; Ta -2.22 -3.72 1.83; Mo -4.20 -2.08 -0.51; Ta -4.14 1.71 1.82; Ta 3.66 2.67 1.83; Ta 4.64 -0.12 1.82; Mo -2.41 -3.36 -2.78; Ta -0.26 -1.59 4.74; Ta -1.23 1.16 4.73; Ta 1.69 0.59 4.71; Mo 0.32 0.52 -5.02; Mo -5.10 0.53 -0.50; Mo 3.97 1.84 -2.80; Mo 3.06 -3.32 -2.82; Mo -4.23 1.81 -2.76; Mo 1.24 -2.06 -5.02; Mo -2.41 0.52 -5.01; Mo -1.49 -2.05 -5.00; Mo 4.89 -0.74 -2.79; Ta -3.18 -1.06 4.72; Mo 5.75 0.65 -0.54; Ta 0.71 3.35 4.72; Ta 2.67 -2.18 4.71; Mo 4.89 3.23 -0.58; Mo 3.07 0.52 -5.02; Mo -0.59 3.09 -5.02; N -4.79 -1.63 3.30; N -3.82 3.35 3.31; N 3.97 -3.33 3.27; N 4.95 1.61 3.28; N 0.07 0.06 6.16; Mo 2.15 3.09 -5.01; Ta -5.11 -3.31 1.82; Ta -6.07 -0.61 1.82; Ta -2.21 -3.81 4.73; Ta -4.16 1.69 4.72; Ta 3.64 2.76 4.71; Ta 5.62 -2.88 1.81; Ta 4.62 -0.01 4.71; Mo -6.03 -0.74 -2.74; Mo -5.13 -3.33 -2.74; Mo 3.97 -2.05 -5.01; N -5.76 1.10 3.29; Mo -3.31 3.09 -5.00; N -1.88 -2.15 6.17; N 1.05 -2.71 6.16; N -2.85 0.60 6.16; Mo -6.03 3.15 -0.51; N -0.91 2.82 6.16; Mo -4.22 -2.05 -4.99; N 2.02 2.24 6.16; N 2.99 -0.53 6.15; N 5.93 -1.14 3.28; Mo 6.69 -1.94 -0.52; Ta 6.60 2.10 1.81; Mo -5.13 0.52 -4.99; Mo 5.80 -3.30 -2.76; Mo -0.59 -0.78 -7.24; Mo 6.71 1.83 -2.74; Mo 1.23 1.80 -7.23; Mo 2.14 -0.77 -7.23; Mo -1.50 1.80 -7.25; Mo 4.89 3.10 -5.00; Mo 5.80 0.53 -5.00; Ta -5.13 -3.29 4.72; Ta -6.10 -0.55 4.72; Ta -0.26 -1.59 7.61; Ta -1.23 1.17 7.61; Ta 1.69 0.60 7.60; Ta 5.59 -2.77 4.71; Mo 0.32 -3.35 -7.23; N -4.80 -1.64 6.16; N -3.83 3.34 6.17; Mo -3.31 -0.77 -7.25; N 3.97 -3.30 6.16; N 4.94 1.65 6.16; Ta -3.18 -1.06 7.61; Ta 2.67 -2.17 7.60; Ta 0.72 3.37 7.60; Mo -2.41 -3.35 -7.26; Ta 6.57 2.20 4.71; Mo -6.03 3.10 -4.99; Mo 3.97 1.81 -7.23; N -6.74 -3.89 3.29; N -5.78 1.11 6.16; Mo 3.06 -3.34 -7.23; Mo -4.22 1.81 -7.25; Mo 6.70 -2.04 -4.99; N 5.92 -1.11 6.16; Mo 4.89 -0.77 -7.23; Ta -2.21 -3.80 7.61; Ta -4.15 1.68 7.61; Ta 3.64 2.77 7.60; Ta 4.62 0.00 7.60; N 0.06 0.10 9.01; N -1.88 -2.12 9.02; Mo -6.03 -0.76 -7.24; N 1.03 -2.67 9.01; Mo 0.32 0.49 -9.46; N -2.85 0.61 9.02; Mo -5.12 -3.33 -7.25; N -0.91 2.85 9.02; N 2.00 2.27 9.01; N 2.98 -0.52 9.02; Ta -5.13 -3.30 7.61; Mo 1.24 -2.08 -9.45; Ta -6.10 -0.56 7.61; Mo -2.40 0.50 -9.50; Mo -1.50 -2.08 -9.48; Ta 5.59 -2.77 7.61; Mo 5.80 -3.34 -7.23; Mo 3.06 0.51 -9.42; N -6.75 -3.86 6.16; Mo -0.59 3.06 -9.47; Mo 6.71 1.81 -7.24; Mo 2.15 3.07 -9.43; N -4.79 -1.65 9.03; N 3.96 -3.31 9.03; Mo 3.97 -2.06 -9.42; N 4.94 1.62 9.04; Mo -3.31 3.09 -9.50; Mo -4.22 -2.05 -9.50; Ta -0.27 -1.48 10.50; Ta -7.08 2.19 7.61; Ta 1.68 0.65 10.48; Ta -1.24 1.27 10.50; N -3.82 -4.38 9.02; N -5.76 1.08 9.03; Mo -5.12 0.53 -9.49; N 5.92 -1.15 9.05; Ta -3.18 -1.02 10.50; Ta 2.66 -2.17 10.48; Mo 4.88 3.10 -9.44; Mo 5.79 0.53 -9.45; Ta 0.71 -4.26 10.49; Ta -2.21 -3.72 10.50; Ta -4.14 1.67 10.50; Ta 3.64 2.72 10.49; Ta 4.63 -0.10 10.49; Mo -6.03 3.11 -9.48; Mo -0.57 -0.89 -11.69; Mo 6.71 -2.04 -9.47; Mo 1.22 1.71 -11.63; Mo 2.13 -0.83 -11.64; Mo -1.47 1.71 -11.72; N -6.74 -3.90 9.04; Ta -5.11 -3.35 10.50; Ta -6.07 -0.65 10.51; Mo -3.30 -0.78 -11.74; Ta 5.61 -2.88 10.50; Mo 0.33 4.26 -11.65; Mo 3.96 1.78 -11.68; Mo -4.21 1.84 -11.74; Mo 4.88 -0.76 -11.66; Mo -2.38 4.32 -11.73; Ta -7.05 2.08 10.51; Mo 3.05 4.34 -11.68; Mo -6.04 -0.66 -11.70; Mo -5.13 4.46 -11.73; Mo 6.70 1.90 -11.67; Mo 5.80 4.44 -11.65"}, "run_times": ["relaxations with the learned potential PET-MAD, which propose the guest's sites, 3 runs (128 to 188 atoms): 167 to 427 s each on 16 vCPUs (AMD EPYC).", "r²SCAN relaxation, 4 runs (128 to 129 atoms): 151 to 462 s each on 8 vCPUs (AMD EPYC).", "r²SCAN single point, with a search for lower electronic states, in the DFT code, 5 runs (128 to 189 atoms): 35 to 348 s each on one H200.", "PBEsol stresses of the perfect crystal, for its lattice, in the DFT code (1 atoms): 5 s on 16 vCPUs (AMD EPYC).", "PBEsol single point, with a search for lower electronic states, in the DFT code (128 atoms): 30 s on one H100.", "PBEsol single point, with a search for lower electronic states, in the DFT code (128 atoms): 269 s on 16 vCPUs (AMD EPYC).", "RPBE stresses of the perfect crystal, for its lattice, in the DFT code (1 atoms): 4 s on 16 vCPUs (AMD EPYC).", "RPBE single point, with a search for lower electronic states, in the DFT code (128 atoms): 21 s on one H100.", "RPBE single point, with a search for lower electronic states, in the DFT code (128 atoms): 164 s on 16 vCPUs (AMD EPYC).", "r²SCAN relaxation, 13 runs (188 to 189 atoms): 344 to 1,980 s each on 16 vCPUs (AMD EPYC, Intel Xeon).", "r²SCAN relaxation, 6 runs (188 to 189 atoms): 16 to 28 s each on one H200.", "r²SCAN single point, with a search for lower electronic states, in the DFT code, 8 runs (188 atoms): 1,672 to 2,378 s each on 16 vCPUs (AMD EPYC, Intel Xeon).", "PBEsol single point, with a search for lower electronic states, in the DFT code, 5 runs (188 to 189 atoms): 35 to 53 s each on one H200.", "RPBE single point, with a search for lower electronic states, in the DFT code, 5 runs (188 to 189 atoms): 36 to 68 s each on one H200.", "r²SCAN single point, with a search for lower electronic states, in the DFT code (189 atoms): 3,629 s on 32 vCPUs (Intel Xeon).", "PBEsol single point, with a search for lower electronic states, in the DFT code (189 atoms): 1,302 s on 32 vCPUs (Intel Xeon).", "RPBE single point, with a search for lower electronic states, in the DFT code (189 atoms): 2,276 s on 32 vCPUs (Intel Xeon)."]}